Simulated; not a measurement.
{"property": "hyperfine couplings of a paramagnetic defect, as ESR and ENDOR would see them", "host": "α-Al₂O₃", "formula": "Al2O3", "defect": "Na on a site of Al", "symbol": "Na_Al", "charge": 0, "spin_S": "1", "method": "Every coupling is calculated by DFT, and not measured, in the plane-wave PAW program VASP 6.6.1 (a patched build), with the tensors as in Szász, Hornos, Marsman and Gali (Phys. Rev. B 88, 075202). Each is under its method's name: the screened hybrid HSE06; DD-PBE0, an unscreened hybrid with a share of 1/ε∞ = 0.322 of exact exchange (with ε∞ from r²SCAN in our DFT code); the meta-GGA r²SCAN; or the GGA PBEsol. With less exact exchange a trapped carrier tends to spread further. The cell has 190 sites, on r²SCAN's lattice from our DFT code, with the Γ point alone, a cutoff of 400 eV and the PAW files Al_GW, Na_pv and O. The starting structure and the spin came from an earlier search over sites, shapes and spins, in r²SCAN and HSE06 in our DFT code. HSE06 relaxed it at that spin, aiming at forces under 0.05 eV/Å. Each method was then made self-consistent at that one structure and spin, from HSE06's orbitals. The contact term includes VASP's perturbative term for the core's polarisation at O, which VASP finds with a GGA's potential in every method. It leaves out the frozen core's polarisation at Al and Na. No zero-field splitting is given, since this method can't give one for spins on heavier atoms or on separate anions. The calculation is scalar-relativistic, with no spin–orbit coupling, and so has no g shift and no orbital term. It has no vibrations either. Nuclear spins, moments and abundances are from EasySpin's table, after Stone (IAEA INDC(NDS)-0658 and 0650).", "lab_check": "For nuclei other than transition-metal guests' own, the method passed its check against 73 measured couplings of 45 centres: HSE06's median error in a coupling's size was 7%, with 65 within 30%. DD-PBE0's was 7%, r²SCAN's 10% and PBEsol's 19%. HSE06's median error in 16 measured quadrupole couplings' sizes was 8%, and 58 of 71 centres had the point group of their source's model. Signs weren't checked, and many of the measured values were read from abstracts or from others' tables. Another 8 measured centres have no finished calculation.", "known_error": "In tests in HSE06 on a few centres, the largest coupling of the atom with the most spin changed by up to 7% in a cell twice as large (5 centres, in SiC, AlN, Si₃N₄ and HfO₂), by up to 3% with a higher cutoff and finer grids (9 centres), and by under 1% when relaxed further (10). In the first two of those tests, weaker couplings changed by up to 11% and 6%. All of those were at the Γ point. For five more centres in smaller cells of InGaZnO₄, In₂O₃ and ZnO, three of them at a mean-value point, the higher cutoff and finer grids changed none by over 4%. In narrower gaps the spin reaches further, and the errors are larger: for Se⁺ in Si, in PBEsol, 512 sites on a mesh changed the nearest Si's coupling by about 20%, and a weaker one by over a factor of two. Each PAW file was tested on a few small radicals or free ions, against all-electron X2C in PySCF in the same functional, with the coupling's operator by our own code. Each isotope below has VASP's error in a for the worst test with s-like spin, and for the worst with pure p or d spin, whose a comes from polarisation alone, where there was such a test. Those errors are percentages of the all-electron HSE06 value, and a positive one lies on the side away from zero. With p or d spin, much of r²SCAN's and PBEsol's difference from HSE06 in a is this error in the core's treatment, so b and the atoms' spins compare the functionals more fairly. The field gradients weren't tested in that way. Quadrupole couplings of B, Zn, Ga, Ge and In may be somewhat off. Searching 47 defects again, with three times the random moves, found a state that was over 0.1 eV lower at 5 of their 154 stable charges (3%), all in oxides.", "definitions": "Couplings are for H = S·A·I, with the state's whole spin S, and include the sign of the isotope's magnetic moment. The isotropic part a is the contact term. The axial part b is half of the dipolar principal value of largest size, so an axial tensor has a + 2b along its axis and a − b across it. At g = 2, 28.0 MHz splits a line by 1 mT. Vzz is the electric field gradient's principal value of largest size, and η is |Vxx − Vyy|/|Vzz|. In the methods other than HSE06, b and Vzz are from the principal values whose axes lie nearest to HSE06's. An atom's spin is the net spin, in electrons, of all the space that is nearer to it than to any other atom, so a vacancy's is shared among its neighbours. The parts by angular momentum are those within its PAW sphere, which misses much of a diffuse orbital and can take in some of a neighbour's. Places are in Å from the defect's middle. They and the axes are in the Cartesian frame of the primitive cell below. A small v is a vacancy.", "notes": ["The quadrupole coupling of Al may be somewhat too small, through its PAW file."], "structure_in_HSE06": {"in_words": "One Na lies on a 6-fold site of Al, with 6 O at 2.04 to 2.24 Å.", "atoms_as_element_x_y_z_spin": ["Na 0.00 0.00 0.00 0.03", "O 0.82 1.73 0.71 0.01", "O 1.16 -1.61 0.71 0.62", "O -1.99 -0.10 0.70 0.64", "O -0.78 -1.28 -1.60 0.01", "O 1.55 0.03 -1.61 0.00", "O -0.75 1.38 -1.60 0.01", "O -3.82 -1.29 0.63 0.28", "O 3.09 -2.60 0.63 0.30"]}, "spin_on_all_atoms_by_element": {"HSE06": {"Al": -0.03, "Na": 0.03, "O": 2.0}, "DD-PBE0": {"Al": -0.03, "Na": 0.03, "O": 2.0}, "r²SCAN": {"Al": -0.03, "Na": 0.02, "O": 2.0}, "PBEsol": {"Al": -0.01, "Na": 0.02, "O": 1.99}}, "isotopes": {"²³Na": {"I": "3/2", "γ/2π_MHz/T": 11.269, "Q_barn": 0.104, "natural_abundance_percent": 100.0, "tests_on_radicals": {"with s-like spin": {"all_electron_a_in_HSE06_MHz": 877, "VASP's_error_percent": {"HSE06": -3, "r²SCAN": -13, "PBEsol": -3}}}}, "¹⁷O": {"I": "5/2", "γ/2π_MHz/T": -5.774, "Q_barn": -0.0256, "natural_abundance_percent": 0.038, "tests_on_radicals": {"with s-like spin": {"all_electron_a_in_HSE06_MHz": -275, "VASP's_error_percent": {"HSE06": 3, "r²SCAN": 15, "PBEsol": 6}}, "with pure p spin": {"all_electron_a_in_HSE06_MHz": -58.8, "VASP's_error_percent": {"HSE06": 5, "r²SCAN": 69, "PBEsol": 19}}, "VASP's_error_in_b_in_HSE06_percent": 2}}, "²⁷Al": {"I": "5/2", "γ/2π_MHz/T": 11.103, "Q_barn": 0.1466, "natural_abundance_percent": 100.0, "tests_on_radicals": {"with s-like spin": {"all_electron_a_in_HSE06_MHz": 640, "VASP's_error_percent": {"HSE06": -1, "r²SCAN": -5, "PBEsol": 0}}, "with pure p spin": {"all_electron_a_in_HSE06_MHz": -118, "VASP's_error_percent": {"HSE06": 4, "r²SCAN": 11, "PBEsol": -4}}, "VASP's_error_in_b_in_HSE06_percent": 0}}}, "about_the_shells": "No symmetry was imposed on the runs. The approximate point group has those of the crystal's operations that keep the nearby atoms within 0.07 Å (0.2 Å in a flexible network, if its bonds match), and the main spins and their couplings within 15%, in HSE06 or on a mesh if one was run. Spins and tensors are averaged over it, since the supercell and its k-point often have less symmetry than the defect. Where they split like nuclei by more than that, the group found is too low. A shell is the nuclei of one element that lie about as far from the defect's middle and whose principal values match within about 5% of the largest, by symmetry or by chance. Its values are their mean, and its place, neighbours and axis are those of one of them. Only the defect's own atoms, those with the most spin and the most strongly coupled are given, and none that lies nearly as close to the defect's image in the next cell. The values are for one frozen structure, whose spin can be gathered on fewer atoms than ESR finds. A real centre that hops or tunnels between like distortions shows their average, and one on another of the host's sites may differ.", "approximate_point_group": "C1", "shells": [{"nucleus": "²³Na", "count": 1, "role": "the defect's own", "place_Å": "0.00 0.00 0.00", "from_the_nearest_atom_with_the_most_spin_Å": 2.1, "neighbours": "6 O at 2.04 to 2.24 Å", "spin_on_each_atom": {"HSE06": 0.026, "DD-PBE0": 0.028, "r²SCAN": 0.022, "PBEsol": 0.022}, "spin_in_its_sphere_in_HSE06": {"s": 0.002, "p": 0.01}, "isotropic_a_MHz": {"HSE06": 7.52, "DD-PBE0": 10.2, "r²SCAN": -1.96, "PBEsol": -4.36}, "axial_b_MHz": {"HSE06": -3.48, "DD-PBE0": -3.57, "r²SCAN": -3.36, "PBEsol": -3.04}, "principal_values_in_HSE06_MHz": [12.6, 9.41, 0.55], "axis_of_b_in_HSE06": "0.32 0.62 0.72", "quadrupole_coupling_eQVzz/h_MHz": {"HSE06": -5.73, "DD-PBE0": -5.94, "r²SCAN": -5.19, "PBEsol": -4.44}, "η_in_HSE06": 0.29}, {"nucleus": "¹⁷O", "count": 2, "role": "the one with the most spin in HSE06", "place_Å": "-1.99 -0.10 0.70", "neighbours": "3 Al at 1.87 to 1.96 Å and 1 Na at 2.11 Å", "spin_on_each_atom": {"HSE06": 0.63, "DD-PBE0": 0.663, "r²SCAN": 0.563, "PBEsol": 0.477}, "spin_in_its_sphere_in_HSE06": {"s": 0.011, "p": 0.534}, "isotropic_a_MHz": {"HSE06": -25.1, "DD-PBE0": -27.9, "r²SCAN": -39.5, "PBEsol": -13.7}, "core's_part_of_a_in_HSE06_MHz": 42.9, "axial_b_MHz": {"HSE06": -51.3, "DD-PBE0": -53.9, "r²SCAN": -46.1, "PBEsol": -38.1}, "principal_values_in_HSE06_MHz": [-128, 26.2, 26.1], "axis_of_b_in_HSE06": "0.97 0.25 0.03", "quadrupole_coupling_eQVzz/h_MHz": {"HSE06": -10.5, "DD-PBE0": -11.3, "r²SCAN": -8.94, "PBEsol": -6.83}, "η_in_HSE06": 0.22}, {"nucleus": "¹⁷O", "count": 1, "place_Å": "3.09 -2.60 0.63", "from_the_nearest_atom_with_the_most_spin_Å": 2.17, "neighbours": "4 Al at 1.87 to 2.04 Å", "spin_on_each_atom": {"HSE06": 0.301, "DD-PBE0": 0.29, "r²SCAN": 0.288, "PBEsol": 0.271}, "spin_in_its_sphere_in_HSE06": {"s": 0.009, "p": 0.261}, "isotropic_a_MHz": {"HSE06": -27.4, "DD-PBE0": -30.0, "r²SCAN": -31.7, "PBEsol": -17.6}, "core's_part_of_a_in_HSE06_MHz": 21.1, "axial_b_MHz": {"HSE06": -25.3, "DD-PBE0": -24.7, "r²SCAN": -24.2, "PBEsol": -21.8}, "principal_values_in_HSE06_MHz": [-78.0, -2.1, -1.97], "axis_of_b_in_HSE06": "0.88 -0.42 -0.20", "quadrupole_coupling_eQVzz/h_MHz": {"HSE06": -5.4, "DD-PBE0": -5.25, "r²SCAN": -4.99, "PBEsol": -4.42}, "η_in_HSE06": 0.69}, {"nucleus": "¹⁷O", "count": 1, "place_Å": "-3.82 -1.29 0.63", "from_the_nearest_atom_with_the_most_spin_Å": 2.18, "neighbours": "4 Al at 1.87 to 2.03 Å", "spin_on_each_atom": {"HSE06": 0.277, "DD-PBE0": 0.265, "r²SCAN": 0.266, "PBEsol": 0.251}, "spin_in_its_sphere_in_HSE06": {"s": 0.008, "p": 0.24}, "isotropic_a_MHz": {"HSE06": -25.4, "DD-PBE0": -27.9, "r²SCAN": -29.1, "PBEsol": -16.2}, "core's_part_of_a_in_HSE06_MHz": 19.5, "axial_b_MHz": {"HSE06": -23.4, "DD-PBE0": -22.6, "r²SCAN": -22.3, "PBEsol": -20.2}, "principal_values_in_HSE06_MHz": [-72.2, -2.06, -1.91], "axis_of_b_in_HSE06": "0.80 0.57 0.19", "quadrupole_coupling_eQVzz/h_MHz": {"HSE06": -4.96, "DD-PBE0": -4.78, "r²SCAN": -4.56, "PBEsol": -4.03}, "η_in_HSE06": 0.73}, {"nucleus": "²⁷Al", "count": 2, "place_Å": "-2.38 -1.35 2.05", "from_the_nearest_atom_with_the_most_spin_Å": 1.88, "neighbours": "6 O at 1.81 to 2.02 Å", "spin_on_each_atom": {"HSE06": -0.007, "DD-PBE0": -0.009, "r²SCAN": -0.006, "PBEsol": -0.003}, "spin_in_its_sphere_in_HSE06": {"s": -0.003, "p": -0.004, "d": -0.001}, "isotropic_a_MHz": {"HSE06": -13.4, "DD-PBE0": -14.4, "r²SCAN": -10.9, "PBEsol": -8.93}, "axial_b_MHz": {"HSE06": 0.49, "DD-PBE0": 0.55, "r²SCAN": 0.35, "PBEsol": 0.27}, "principal_values_in_HSE06_MHz": [-14.0, -13.8, -12.4], "axis_of_b_in_HSE06": "0.63 0.60 -0.49", "quadrupole_coupling_eQVzz/h_MHz": {"HSE06": -4.98, "DD-PBE0": -4.84, "r²SCAN": -5.13, "PBEsol": -5.53}, "η_in_HSE06": 0.8}, {"nucleus": "²⁷Al", "count": 2, "place_Å": "-0.01 -2.80 1.55", "from_the_nearest_atom_with_the_most_spin_Å": 1.86, "neighbours": "6 O at 1.83 to 2.00 Å", "spin_on_each_atom": {"HSE06": -0.004, "DD-PBE0": -0.004, "r²SCAN": -0.005, "PBEsol": -0.003}, "spin_in_its_sphere_in_HSE06": {"s": -0.002, "p": -0.004}, "isotropic_a_MHz": {"HSE06": -8.33, "DD-PBE0": -8.63, "r²SCAN": -8.28, "PBEsol": -6.9}, "axial_b_MHz": {"HSE06": 0.5, "DD-PBE0": 0.51, "r²SCAN": 0.4, "PBEsol": 0.37}, "principal_values_in_HSE06_MHz": [-9.0, -8.67, -7.33], "axis_of_b_in_HSE06": "0.69 0.60 -0.41", "quadrupole_coupling_eQVzz/h_MHz": {"HSE06": -2.13, "DD-PBE0": -2.18, "r²SCAN": -2.02, "PBEsol": -2.16}, "η_in_HSE06": 0.73}, {"nucleus": "²⁷Al", "count": 2, "place_Å": "-2.35 -1.35 -0.77", "from_the_nearest_atom_with_the_most_spin_Å": 1.96, "neighbours": "6 O at 1.78 to 2.03 Å", "spin_on_each_atom": {"HSE06": -0.007, "DD-PBE0": -0.007, "r²SCAN": -0.006, "PBEsol": -0.005}, "spin_in_its_sphere_in_HSE06": {"s": -0.002, "p": -0.003, "d": -0.002}, "isotropic_a_MHz": {"HSE06": -7.68, "DD-PBE0": -8.16, "r²SCAN": -6.76, "PBEsol": -6.39}, "axial_b_MHz": {"HSE06": 0.45, "DD-PBE0": 0.47, "r²SCAN": 0.37, "PBEsol": 0.33}, "principal_values_in_HSE06_MHz": [-8.33, -7.92, -6.78], "axis_of_b_in_HSE06": "0.39 0.55 0.74", "quadrupole_coupling_eQVzz/h_MHz": {"HSE06": 4.7, "DD-PBE0": 4.78, "r²SCAN": 4.45, "PBEsol": 4.43}, "η_in_HSE06": 0.86}, {"nucleus": "¹⁷O", "count": 1, "place_Å": "-0.69 -1.41 2.76", "from_the_nearest_atom_with_the_most_spin_Å": 2.77, "neighbours": "4 Al at 1.84 to 2.05 Å", "spin_on_each_atom": {"HSE06": 0.021, "DD-PBE0": 0.018, "r²SCAN": 0.027, "PBEsol": 0.03}, "spin_in_its_sphere_in_HSE06": {"s": 0.001, "p": 0.019}, "isotropic_a_MHz": {"HSE06": -1.66, "DD-PBE0": -1.76, "r²SCAN": -2.23, "PBEsol": -1.21}, "core's_part_of_a_in_HSE06_MHz": 1.58, "axial_b_MHz": {"HSE06": -1.75, "DD-PBE0": -1.58, "r²SCAN": -2.19, "PBEsol": -2.25}, "principal_values_in_HSE06_MHz": [-5.15, 0.53, -0.36], "axis_of_b_in_HSE06": "-0.51 -0.15 0.84", "quadrupole_coupling_eQVzz/h_MHz": {"HSE06": 1.65, "DD-PBE0": 1.67, "r²SCAN": 1.46, "PBEsol": 1.48}, "η_in_HSE06": 0.47}], "agreement_between_methods": {"about": "Each is against HSE06. The overlap is 1 − Σ|s − s′|/Σ(|s| + |s′|) over all atoms, and is 1 where their spins are the same. The counts and the mean are over the shells above that have a principal value of 5 MHz or more in HSE06, and the mean is of the changes' sizes, in the principal value whose axis lies nearest to that of HSE06's largest.", "DD-PBE0": {"overlap_of_the_atoms'_spins": 0.97, "shells_with_the_same_sign_of_a": "8 of 8", "same_strongest_shell": true, "mean_change_in_the_largest_principal_value_percent": 7}, "r²SCAN": {"overlap_of_the_atoms'_spins": 0.92, "shells_with_the_same_sign_of_a": "7 of 8", "same_strongest_shell": true, "mean_change_in_the_largest_principal_value_percent": 19}, "PBEsol": {"overlap_of_the_atoms'_spins": 0.82, "shells_with_the_same_sign_of_a": "7 of 8", "same_strongest_shell": true, "mean_change_in_the_largest_principal_value_percent": 32}}, "host_crystal": {"space_group": "R-3c", "primitive_cell_Å": ["-4.7596 0.0000 0.0000", "2.3798 -4.1219 0.0000", "-2.3798 1.3740 4.3321"], "supercell_matrix": [[-2, -3, -1], [0, 2, -1], [3, 0, -1]], "nearest_image_Å": 12.7}, "run_times": ["a rough start in PBEsol or PBEsol+U, an HSE06 relaxation, and the couplings in HSE06 and then in the three other methods, in VASP (190 atoms): 2,909 s on 16 vCPUs (Intel Xeon)."]}